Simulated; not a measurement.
{"formula": "Al2(CN2)3", "space_group": "R-3c", "property": "point defect", "of": {"defect": "N vacancy"}, "method": {"name": "DD-RSH-CAM supercell at one k-point, with the atoms held where r²SCAN left them after a search in PBEsol, and corrected for its size", "program": "VASP 6.6.1, with our DFT code for the band gap and the permittivities, and pydefect 0.10.1 for the correction", "known_error": "Seven anion vacancies' levels were 0.2 eV from measured ones on average."}, "notes": ["Charges from +3 to +1 were calculated, in a supercell of 88 atoms whose images lie 10.9 Å apart. There, at one mean-value k-point, away from Γ, VASP relaxed four defect structures with PBEsol, and then, with r²SCAN, the best at each charge that the defect held. A relaxation stops, often at its first step in the second functional, once it is predicted to gain under 4 meV more in the first or 8 meV in the second, and that gain is counted. One that runs out of steps may have up to 50 meV left. The size correction (after Kumagai and Oba) uses a static permittivity of 5.9 to 14.1 by axis.", "The remaining notes are on the crystal's structure and ground state.", "The gap in r²SCAN is typically 20 to 30% too narrow, by our tests."], "caution": "Some of these results are doubtful; see the notes after them.", "values": {"host_band_gap_eV": 5.56, "stable_charges": [1, 0], "further_charges_may_be_stable": true, "transition_levels": [{"charges": "+1/0", "above_valence_band_eV": 4.94, "below_conduction_band_eV": 0.62}]}, "structure": {"cell": {"a": 5.429, "c": 27.472}, "sites": [["Al", "12c", 0, 0, 0.1652], ["C", "18e", 0.3137, 0, 0.25], ["N", "36f", 0.001, 0.3874, 0.54]], "relaxed_in": "r²SCAN", "starting_structure": "a calculated one from the Alexandria database"}, "ground_state": {"method": "r²SCAN", "program": "our DFT code", "energy_above_hull_meV_per_atom": 70, "magnetic_order": "none"}, "notes_on_the_results": {"notes": ["VASP then ran DD-RSH-CAM on two of the defect's structures and on the perfect cell, with the atoms held. Those are the states that were stable in r²SCAN or might become so, and the hybrid hasn't tested any other charge. The valence-band top is the perfect cell's highest level, moved by r²SCAN's step from its k-point to the true top, and the gap of 5.6 eV is DD-RSH-CAM's by our DFT code. DD-RSH-CAM's share of exact exchange falls from 100% at short range to 28% at long range, which is the inverse of the crystal's electronic permittivity, and is half way between at 0.3 Å.", "As the Fermi level rises through the gap, the defect's charge goes from +1 to 0. (+1/0) lies 4.94 eV above the valence-band top and 0.62 eV below the conduction-band bottom. No negative state was found to be stable in the gap (but no starting structure put a second electron into the first one's distortion).", "Counting from the valence-band top, the study from r²SCAN's energies, in HSE06's gap of 4.2 eV, has (+1/0) at 3.19 eV. That puts (+1/0) 0.99 eV below HSE06's conduction-band bottom. That study's energy at a charge of 0 isn't plain r²SCAN's, whose self-interaction tends to spread a carrier. The trapped electron's energy is taken from its orbital, as calculated in the same structure without that carrier.", "At a charge of +1, its nearest C (at first 1.22 Å away) moves about 0.4 Å inwards. At a charge of 0, with one unpaired electron and 45% of the atoms' spin on one N, its nearest C (at first 1.22 Å away) moves about 0.75 Å inwards.", "At a charge of +1, DD-RSH-CAM leaves a force of 1.5 eV/Å, net of any in the perfect cell, on an atom, so that state might gain up to some tenths of an eV by relaxing. With self-interaction taken out, the study in r²SCAN traps an electron 0.99 eV from the conduction-band bottom, at a charge of 0. Methods can differ by half an eV or more on such a carrier, even on one structure.", "No run was made at a negative charge, since the search stops where PBEsol shows no level of the defect's own for more electrons, so such a state isn't ruled out."]}, "run_times": {"this_property": ["Our DFT code, r²SCAN DFPT permittivity and Born charges with their ground state (22 atoms, 49 k-points, further k-points of its own for the field's response): 12 s on 16 vCPUs (AMD EPYC).", "Our DFT code, RPA@r²SCAN dielectric matrix at one q-point with its ground state (22 atoms, 4 k-points, 975 empty bands, 150 eV screening cutoff): 33 s on 16 vCPUs (AMD EPYC).", "Our DFT code, DD-RSH-CAM single point (22 atoms, 25 k-points): 13 s on 16 vCPUs (AMD EPYC).", "Our DFT code, DD-RSH-CAM's screened stand-in single point with band energies (22 atoms, 25 k-points, bands at 2 k-points): 43 s on 16 vCPUs (AMD EPYC).", "Our DFT code, r²SCAN single point (22 atoms, 49 k-points): 4 s on 4 vCPUs (AMD EPYC 9R45).", "Our DFT code, HSE06 single point with band energies (22 atoms, 25 k-points, bands at 2 k-points): 28 s on 16 vCPUs (AMD EPYC).", "Our DFT code, r²SCAN single point with band energies (22 atoms, 108 k-points, bands at 4 k-points): 8 s on 4 vCPUs (AMD EPYC).", "Our DFT code, r²SCAN DFPT Γ-point phonons, permittivity and Born charges with their ground state (22 atoms, 49 k-points, further k-points of its own for the field's response): 25 s on 16 vCPUs (AMD EPYC).", "pydefect, finite-size charge corrections, 11 runs: 2 to 3 s each on 4 vCPUs, summing to 26 s.", "Its runs, timed or not, include those on the perfect crystal, and the semilocal search for the defect's structures."]}}